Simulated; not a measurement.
{"formula": "La6P2NSe3", "space_group": "C2/m", "property": "relaxed structure and formation energy", "method": {"name": "r²SCAN+rVV10", "program": "dft"}, "notes": ["A learned potential took the relaxation's first steps, and DFT finished it. No distortion of lower symmetry was looked for, except any that an order of spins or orbitals brings, so the crystal may be unstable against one.", "The hull is built from a list of measured and predicted phases of these elements, in the same method. Most of those were relaxed by a learned potential and then loosely by DFT, which in a few left the potential's cell as it was.", "The states at the Fermi level are averaged over about 0.1 eV.", "A label such as La1 counts that element's sites, in the structure's order.", "Our list of phases has no other structure of this formula, so none was compared."], "values": {"formation_energy_eV_per_atom": -2.021, "energy_above_hull_meV_per_atom": 46, "cohesive_energy_eV_per_atom": 5.8, "band_gap_eV": 0.0, "states_at_fermi_level_per_eV_per_atom": 0.4, "unenhanced_sommerfeld_coefficient_mJ_per_K2_per_mol_of_atoms": 0.95, "density_g_per_cm3": 6.06, "volume_Å3_per_atom": 26.19, "magnetic_order": "none", "dimensions_of_bonding": 3, "is_polar": false, "nearest_neighbours_Å": {"La–N": 2.73, "La–P": 2.93, "La–Se": 3.04}, "neighbours": {"La1": "1 N at 2.75 Å, 2 P at 2.93 Å, 3 Se (2 at 3.08 and 1 at 3.20 Å) and 4 La (2 at 3.85 and 2 at 3.90 Å) [LaNP₂Se₃ octahedron, angles 84 to 94°]", "La2": "1 N at 2.73 Å, 2 P at 2.93 Å, 3 Se (2 at 3.04 and 1 at 3.15 Å) and 4 La (1 at 3.83, 1 at 3.85 and 2 at 3.90 Å) [LaNP₂Se₃ octahedron, angles 82 to 96°]", "P": "6 La at 2.93 Å", "N": "6 La (4 at 2.73 and 2 at 2.75 Å)", "Se1": "6 La (4 at 3.04 and 2 at 3.20 Å)", "Se2": "6 La (2 at 3.04, 2 at 3.08 and 2 at 3.15 Å)"}, "lowest_mixture_of_other_formulas": [{"formula": "La2PSe", "space_group": "R-3m", "share_of_atoms": 0.5, "formation_energy_eV_per_atom": -2.127, "structure_is_from": "Alexandria"}, {"formula": "La3N2Se", "space_group": "P-3m1", "share_of_atoms": 0.25, "formation_energy_eV_per_atom": -1.829, "structure_is_from": "OQMD"}, {"formula": "La3PSe2", "space_group": "C2/m", "share_of_atoms": 0.25, "formation_energy_eV_per_atom": -2.187, "structure_is_by_analogy": true}], "energy_above_that_mixture_meV_per_atom": 46}, "structure": {"cell": {"a": 7.209, "b": 12.465, "c": 7.397, "beta": 108.99}, "sites": [["La", "4i", 0.2381, 0, 0.7756], ["La", "8j", 0.2299, 0.1563, 0.2214], ["P", "4g", 0, 0.334, 0], ["N", "2a", 0, 0, 0], ["Se", "2d", 0, 0.5, 0.5], ["Se", "4h", 0, 0.1731, 0.5]], "relaxed_in": "r²SCAN+rVV10", "before_relaxation": {"source": "a calculated one from the Alexandria database", "space_group": "C2/m", "cell": {"a": 7.232, "b": 12.498, "c": 7.421, "beta": 108.99}, "sites": [["La", "4i", 0.2384, 0, 0.7761], ["La", "8j", 0.2299, 0.1565, 0.2209], ["P", "4g", 0, 0.334, 0], ["N", "2a", 0, 0, 0], ["Se", "2d", 0, 0.5, 0.5], ["Se", "4h", 0, 0.1729, 0.5]]}}, "notes_on_the_results": {"notes": ["Through its 2 P, 1 N and 3 Se, each La shares edges with 12 La, and corners with 6 La (La–N/P/Se–La 172 to 180°).", "The formation energy is relative to double hcp La, black P (measured enthalpies usually start from red P or else from white P, which lies higher), N₂ molecules and trigonal Se.", "No lower state came from starting with parallel spins."], "on_the_method": {"known_error": "On compounds with a large volume per atom in our tests, it missed measured formation enthalpies by 0.06 eV per atom and volumes by 1.7% on average. Its competing phases and elements may have used any of our builds. Put on one zero, their energies agreed within 0.13 meV per atom in nine of ten, but about one magnetic run in fifty ended in another state."}}, "run_times": {"relaxation_and_ground_state": ["The learned potential PET-MAD, first guess at the structure, which DFT may not use (12 atoms): 11 s on 4 vCPUs (AMD EPYC).", "r²SCAN+rVV10 single point, 2 runs (12 atoms): 16 s (96 k-points, light settings) and 23 s (32 k-points, spin-polarised) on 4 vCPUs (AMD EPYC).", "r²SCAN+rVV10 single point, 3 runs (12 atoms): from 11 s (96 k-points, spin-polarised, light settings) to 15 s (288 k-points) on 16 vCPUs (AMD EPYC), summing to 38 s.", "r²SCAN+rVV10 relaxation (12 atoms, 5×5×5 k-mesh, 5 steps): 20 s on 16 vCPUs (AMD EPYC).", "r²SCAN+rVV10 single point with band energies (12 atoms, 160 k-points, bands at 241 k-points): 22 s on 16 vCPUs (AMD EPYC).", "Together these used 25 vCPU-minutes."]}}